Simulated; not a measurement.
{"formula": "Sr2InTaO6", "space_group": "C2/m", "property": "point defect", "of": {"defect": "N on O's site", "site": ["O", "8j", 0.0415, 0.2585, 0.3029]}, "method": {"name": "r²SCAN supercell at one k-point, searched from several starting structures in PBEsol, relaxed in VASP, given its energies by single points in our DFT code, corrected for its size, and set against HSE06's band edges", "program": "VASP 6.6.1 for the supercells' structures, with our DFT code for their energies, our DFT code for the band edges and the permittivity, and pydefect 0.10.1 for the correction", "known_error": "Twenty-four acceptors' levels were 0.26 eV from measured ones on average, and mostly too deep; formation energies were 0.5 eV off for Schottky and Frenkel pairs, nearly all in halides, and a like calculation of neutral oxygen vacancies was 0.8 eV off. All those tests but the oxygen vacancies' had VASP's energies for the supercells, and not our DFT code's. The cells weren't relaxed again in our DFT code, which would usually change the energies only slightly. A capture's relaxation and emission peak are more sensitive to that."}, "notes": ["No charge more positive than +3 was calculated, though it may reach one, so a level may be missing, and the formation energy too high. Only the nearest neighbours are listed, so longer bonds may be left out. In such a compound of Ta, HSE06's gap may be too wide as well as too narrow, and the levels' depths err with it. The edges' error also passes into the formation energies of charged states, and of those with a shallow or localised carrier.", "The remaining notes are on the crystal's structure and ground state.", "In a wide-gap oxide of Ti, V, Nb, Ta, Mo or W, the gap in r²SCAN is typically 0 to 15% below the measured edge of absorption, by our tests."], "caution": "Some of these results are doubtful; see the notes after them.", "structure": {"cell": {"a": 9.923, "b": 5.746, "c": 5.785, "beta": 125.39}, "sites": [["Sr", "4i", 0.2495, 0, 0.7412], ["In", "2a", 0, 0, 0], ["Ta", "2d", 0, 0.5, 0.5], ["O", "4i", 0.261, 0, 0.1848], ["O", "8j", 0.0415, 0.2585, 0.3029]], "relaxed_in": "r²SCAN", "starting_structure": "a calculated one from the Materials Project"}, "values": {"host_band_gap_eV": 5.72, "stable_charges": null, "transition_levels": [{"charges": "+3/+2", "above_valence_band_eV": null, "below_conduction_band_eV": null}, {"charges": "+2/0", "above_valence_band_eV": null, "below_conduction_band_eV": null}, {"charges": "0/-1", "above_valence_band_eV": null, "below_conduction_band_eV": null}], "formation_energy_with_fermi_level_at_valence_band_top_eV": {"+3": null, "+2": null, "+1": null, "0": 2.88, "-1": 4.9}, "formation_energy_with_fermi_level_in_mid_gap_eV": 2.04, "growth_for_these_energies": {"favours_the_defect": "most", "chemical_potentials_from_elements_at_0_K_eV": {"N": -1.03, "O": -3.44}, "in_equilibrium_with": ["elemental In", "N₂ gas at 1000 K and 1 bar", "solid Sr₄Ta₂O₉ from Alexandria"]}, "unpaired_electrons": {"+3": null, "+2": null, "0": 1, "-1": 0}, "capture_of_a_carrier": {"charge_before": 0, "captures": "electron", "zero_phonon_line_eV": 3.7, "relaxation_energy_eV": 1.38, "mean_phonon_energy_meV": 49, "huang_rhys_factor": null, "classical_barrier_to_nonradiative_capture_eV": null, "emission_peak_if_radiative_eV": 2.32, "emission_width_at_300_K_eV": 0.71}}, "ground_state": {"method": "r²SCAN", "program": "our DFT code", "energy_above_hull_meV_per_atom": 0, "magnetic_order": "none"}, "notes_on_the_results": {"notes": ["Charges from +3 to −1 were calculated, in a supercell of 60 atoms whose images lie 9.9 Å apart. There, at one mean-value k-point, away from Γ, VASP relaxed 19 defect structures with PBEsol, and then, with r²SCAN, the best at each charge that the defect held. A relaxation stops, often at its first step in the second functional, once it is predicted to gain under 4 meV more in the first or 8 meV in the second, and that gain is counted. One that runs out of steps may have up to 50 meV left. The size correction (after Kumagai and Oba) uses a static permittivity of 18 to 32 by axis. Of two sites it is on the one that is lowest at a charge of −1, by 0.10 eV in PBEsol. Its other charges were started only there, and on another site its levels may differ.", "Aligned by the mean electrostatic potential, HSE06's valence-band top lies 0.75 eV below r²SCAN's, and its conduction-band bottom 0.30 eV above r²SCAN's, whose gap is 4.67 eV with the supercell's settings. These values leave out spin–orbit coupling, which narrows the ground state's gap by 0.02 eV. Unless it is said below, a deep level stays put while those edges move, so its depth changes by that edge's shift.", "The formation energies and levels are from single points in our DFT code with r²SCAN, at the same k-point, on the structures that VASP relaxed: the perfect cell's and the defect's at charges of +3, +2, +1, 0 and −1. The elements' energies are our DFT code's too, as the chemical potentials are. The structures, the spins, the orbitals that decide which states count and the relaxation that follows a capture are VASP's. So are r²SCAN's own gap and band edges above, and the energy by which the perfect crystal traps a carrier, which therefore compares only roughly with the energies here.", "At a charge of −1, it has 1 Ta at 1.90 Å, 1 In at 2.10 Å and 2 Sr at 2.68 Å, where O had 1 Ta at 1.98 Å, 1 In at 2.15 Å and 2 Sr at 2.62 Å. At a charge of 0, with one unpaired electron and 70% of the atoms' spin on one N, it has 1 Ta at 2.06 Å, 1 In at 2.15 Å and 2 Sr at 2.71 to 2.75 Å, where O had 1 Ta at 1.98 Å, 1 In at 2.15 Å and 2 Sr at 2.62 Å. At a charge of +2, with one unpaired electron and 64% of the atoms' spin on one N, it has 1 O at 1.41 Å, 1 Ta at 2.14 Å, 1 In at 2.27 Å and 1 Sr at 2.75 Å, where O had 1 Ta at 1.98 Å, 1 In at 2.15 Å and 2 Sr at 2.62 Å (of which 1 Sr is now 2.91 Å away), and lies 0.3 Å off the site, and one O atom has moved 1.2 Å towards the defect's site. At a charge of +3, it has 2 O at 1.44 to 1.53 Å, 1 Ta at 2.02 Å and 1 Sr at 2.47 Å, where O had 1 Ta at 1.98 Å, 1 In at 2.15 Å and 2 Sr at 2.62 Å (of which 1 Sr is now 2.85 Å away and 1 In is now 3.43 Å away), and lies 1.4 Å off the site.", "At a charge of 0 the defect can capture an electron from the conduction-band bottom, which frees 3.70 eV. The atoms then move, by 3.5 amu^½ Å in mass-weighted distance, and give 1.38 eV to phonons, so the emission peaks at 2.32 eV. Of that relaxation, 0.42 eV is the correction for the cell's size, mostly for the ions' polarisation beyond it. The motion and its forces are only those within the cell. By the forces that set off that motion, the phonons' mean energy is 49 meV. That makes the band 0.61 eV wide at half its height in the cold, and 0.71 eV at 300 K. The classical barrier to capture and the Huang–Rhys factor are too sensitive to the small forces that were left on the initial structure to be given. Any error in HSE06's gap passes into these energies. Stiff modes rule the phonons' mean energy, so a Huang–Rhys factor made from it would be a lower bound. The electron is taken from its band's edge, though by this method it first traps itself in this crystal, by 0.34 eV, which would lower the zero-phonon line by as much. In our tests in GaN, this method's emission peaks were 0.15 to 0.9 eV too low.", "At a charge of +3 at least one starting structure didn't settle, or rearranged the whole cell, and is left out.", "N₂ and O₂ are taken as no richer than at 1000 K and 1 bar, and all else is at 0 K. With the Fermi level near enough to the valence-band top, or less than 0.82 eV below the conduction-band bottom, its energy is below zero, so it would form until it had pushed the Fermi level back.", "Another form of this crystal is 4 meV per atom lower, so this one may be unstable to a distortion that this supercell can't hold.", "With two or more holes, this defect may have a lower structure than the search found, since the atoms around it can then bond or move in more ways than were tried. So the values that this is likeliest to change aren't given, and the others are for the structures that were found."]}, "run_times": {"this_property": ["Our DFT code, r²SCAN single point, 7 runs: from 10 s (10 atoms, 4×4×4 k-mesh) to 31 s (60 atoms, 1 k-point, spin-polarised, charged cell) on 4 vCPUs, summing to 2.4 min.", "Our DFT code, HSE06 single point with band energies (10 atoms, 48 k-points, bands at 4 k-points): 37 s on 16 vCPUs (AMD EPYC).", "Our DFT code, r²SCAN single point with band energies (10 atoms, 5×5×5 k-mesh, bands at 4 k-points): 11 s on 4 vCPUs (AMD EPYC).", "Our DFT code, r²SCAN DFPT Γ-point phonons, permittivity and Born charges with their ground state (10 atoms, 4×4×4 k-mesh, further k-points of its own for the field's response): 16 s on 16 vCPUs (AMD EPYC).", "pydefect, finite-size charge corrections, 23 runs: 2 to 5 s each on 4 vCPUs, summing to 68 s.", "Its runs, timed or not, include those on the perfect crystal, and any on an element, but not those behind its hull of competing phases."]}}